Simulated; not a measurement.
{"step": "Si• + HF → Si–F + H", "site": "a dangling bond on Si, backed by three Si", "place": "0.8 Å into the Si₀.₇₅Ge₀.₂₅ from interface 2, strained Si₀.₇₅Ge₀.₂₅(001) under SiO₂", "stack": "SiO₂ on strained Si₀.₇₅Ge₀.₂₅(001)", "series": ["a molecule that passivates one dangling bond and frees an H atom (at H110, a dangling bond on Si, backed by three Si) in a stack of SiO₂ on strained Si₀.₇₅Ge₀.₂₅(001), by the molecule", "the step X• + HF → X–F + H (X is the site's own atom), at the dangling bonds in a stack of SiO₂ on strained Si₀.₇₅Ge₀.₂₅(001)", "X• + HF → X–F + H (X is the site's own atom), at the dangling bond that H110 leaves in a stack of SiO₂ on Si(001) (model 3), and in stacks of the same bonding, by the channel's share of Ge"], "model": "The clean cell has 208 atoms and is 10.9 × 10.9 Å in the plane. It repeats 18 Å of Si₀.₇₅Ge₀.₂₅ and 12 Å of amorphous SiO₂, with no vacuum. In the plane the Si₀.₇₅Ge₀.₂₅ has r²SCAN's lattice constant of Si (a = 5.444 Å). The alloy is ordered, but its atoms that bond to the film's anions are all Si, and so are those that bear H. Its band edges are those of a 16-atom cell of another order, which in r²SCAN lay within 0.06 eV (about 10% of the gap) of the mean of six random 64-atom ones. The film is one small, fully bonded network of about 2.2 g/cm³, which stands in for the glass. The channel's atoms with one, two and three bonds to O number 2, 5 and 2 at interface 1, and 2, 5 and 0 at interface 2. The cell has the bonds of a model of SiO₂ on Si(001). That is one of 48 networks that were annealed by switching bonds under a model of springs, with six H atoms on chosen sorts of site. The learned potential PET-MAD relaxed the lowest, and r²SCAN chose among eight for a low energy, a clean gap, a small field in the channel and a usual density. The cell was aged until 47 anneals and pushes with PET-MAD proposed nothing that r²SCAN put 0.01 eV lower. r²SCAN then relaxed its atoms and its period. A real interface has many local structures, and this is only one. The disorder of so small a cell leaves a built-in field of about 0.5 V/nm in the film, in HSE06, which shifts its levels with depth. The alloy's order has two planes of pure Si and two of half Ge in turn, which a trend with depth will follow. The three planes beside interface 2 have no Ge.", "method": "Plane-wave PAW DFT in our DFT code, with waves that fade out about a cutoff of 510 eV and end at 561, the one k-point (¼, ¼, ¼) and 0.01 eV of Gaussian smearing. A model of springs sketched routes for this step, with its possible partners and the sides from which they meet. A learned potential followed those, and proposed 3 routes. The meta-GGA r²SCAN took a single point at each one's top, and relaxed the ends of each, with all atoms free in a fixed lattice. It ran a climbing-image nudged elastic band of five inner images on 1 of them. The screened hybrid HSE06 then relaxed that route's ends and band again. The values in the double range-separated hybrid HISS and the long-range corrected hybrid LC-ωPBE are single points on HSE06's structures. The values in r²SCAN+rVV10 and the GGA RPBE are single points on r²SCAN's structures. The periodic images of each stage's fitted dipole are removed by this study's own model of layered dielectrics. Every functional's start, top and end were solved with a search for lower electronic states. This is one step at one site of one model, and another mechanism can be lower. The energies have no vibrations, tunnelling or temperature.", "known_errors": "Against 10 measured activation energies of H₂'s reaction with dangling bonds and of the H's loss, with zero-point terms, HSE06 was 0.35 eV off on average (16% of their size). That missed our marks, but beat predicting no change between like cases. The others' mean misses were: HISS 0.36 eV (17%), r²SCAN 0.39 eV (18%). At the Si and Ge of a channel, its barriers counted from H₂ in the gas were on average 0.33 eV too low (21%), and its energies to free an H atom 0.48 eV too high (18%). Some of the measured barriers count from H₂ dissolved in the oxide, which could move that first error by 0.1 eV (6%) either way. Those are all in Si, SiGe, SiC or SiO₂, and no other material's, passivant's or step's energy was checked. In 162 cases drawn at random, a wider search from another seed found a top over 0.1 eV lower in r²SCAN for 11, by up to 1.05 eV (65% of its barrier). In 124 cases, VASP's r²SCAN barrier on the same structures differed by 0.01 eV on average (0.9%). A site alone was relaxed once from the clean stack's structure, with no search for lower forms. ", "notes": ["In HSE06 the H that is given off ends bonded to Si15, and not as a free atom.", "In r²SCAN the H that is given off ends bonded to Si7 and Si15, and not as a free atom.", "In r²SCAN another route's end, with the products placed otherwise, lies 0.14 eV under this one's, so the barrier from there is that much higher.", "The two paths differ in whether Si7–H210 changes, so some of the functionals' spread may come from that."], "conventions": "The reaction energy is the end's less the start's. Each is this route's own local minimum, with the reactants or the products side by side, and their lowest form can lie well under it. Atoms keep their numbers in the clean stack, but for added ones and the site's own H, which follow those, and z runs across the layers. Each near atom is given in one periodic image, so a bond may cross the cell's edge. An IAO charge is an atom's charge in our DFT code's intrinsic atomic orbitals.", "bonds_in_HSE06": {"broken": ["Si7–Si15", "F209–H210"], "formed": ["Si7–F209", "Si15–H210"]}, "barrier_eV": {"HSE06": 1.09, "HISS": 1.26, "LC-ωPBE": 1.29, "r²SCAN": 1.03, "r²SCAN+rVV10": 1.04, "RPBE": 0.91}, "reverse_barrier_eV": {"HSE06": 1.36, "HISS": 1.57, "LC-ωPBE": 1.56, "r²SCAN": 1.41, "r²SCAN+rVV10": 1.38, "RPBE": 1.17}, "reaction_energy_eV": {"HSE06": -0.27, "HISS": -0.32, "LC-ωPBE": -0.27, "r²SCAN": -0.37, "r²SCAN+rVV10": -0.34, "RPBE": -0.26}, "eV over the neutral dangling bond alone and HF in the gas": {"start": {"HSE06": 0.04, "HISS": 0.0, "LC-ωPBE": 0.05, "r²SCAN": -0.13, "r²SCAN+rVV10": -0.28, "RPBE": 0.38}, "top": {"HSE06": 1.13, "HISS": 1.26, "LC-ωPBE": 1.34, "r²SCAN": 0.9, "r²SCAN+rVV10": 0.76, "RPBE": 1.29}, "end": {"HSE06": -0.23, "HISS": -0.31, "LC-ωPBE": -0.22, "r²SCAN": -0.51, "r²SCAN+rVV10": -0.63, "RPBE": 0.12}}, "eV over the neutral passivated site alone and a free H atom": {"start": {"HSE06": -0.41, "HISS": -0.33, "LC-ωPBE": -0.23, "r²SCAN": -0.48, "r²SCAN+rVV10": -0.55, "RPBE": -0.35}, "top": {"HSE06": 0.68, "HISS": 0.93, "LC-ωPBE": 1.06, "r²SCAN": 0.55, "r²SCAN+rVV10": 0.49, "RPBE": 0.56}, "end": {"HSE06": -0.69, "HISS": -0.65, "LC-ωPBE": -0.5, "r²SCAN": -0.86, "r²SCAN+rVV10": -0.9, "RPBE": -0.61}}, "reaction_energy_between_the_separated_parts_eV": {"HSE06": 0.45, "HISS": 0.34, "LC-ωPBE": 0.28, "r²SCAN": 0.35, "r²SCAN+rVV10": 0.27, "RPBE": 0.73}, "agreement_of_the_functionals": {"spread_of_the_barrier": "0.38 eV, or 35% of HSE06's barrier", "all_give_the_reaction_energy_one_sign": true}, "paths": {"HSE06": {"distance_along_it_angstrom": [0.0, 1.24, 2.38, 3.62, 4.78, 5.72, 6.56], "uncorrected_energy_eV": [0.0, 0.15, 0.28, 0.54, 1.09, -0.18, -0.27], "lengths_angstrom": {"Si7–Si15": [2.33, 2.33, 2.32, 2.32, 2.43, 2.75, 3.09], "Si7–F209": [2.84, 2.72, 2.54, 2.51, 1.86, 1.61, 1.61], "Si15–H210": [4.57, 4.26, 3.76, 2.79, 1.92, 1.52, 1.52], "F209–H210": [0.95, 0.94, 0.94, 0.93, 1.14, 2.08, 2.23]}}, "r²SCAN": {"distance_along_it_angstrom": [0.0, 1.08, 2.39, 3.56, 4.62, 5.55, 6.66], "uncorrected_energy_eV": [0.0, 0.14, 0.34, 0.56, 1.03, -0.23, -0.37], "lengths_angstrom": {"Si7–Si15": [2.34, 2.33, 2.32, 2.33, 2.41, 2.7, 3.15], "Si7–F209": [2.83, 2.72, 2.56, 2.52, 1.89, 1.62, 1.61], "Si7–H210": [2.94, 3.11, 3.07, 2.57, 1.97, 1.98, 1.73], "Si15–H210": [4.58, 4.29, 3.67, 2.74, 1.95, 1.52, 1.55], "F209–H210": [0.95, 0.94, 0.93, 0.93, 1.13, 2.09, 2.29]}}}, "hydrogen's_vibrations_in_r²SCAN": {"moving_atoms_with_all_others_held": ["H210"], "harmonic_modes_per_cm": {"start": [664, 853, 3309], "top": ["858i", 651, 1238], "end": [442, 702, 1795]}, "zero_point_energy_to_add_eV": {"barrier": {"H": -0.182, "D": -0.129}, "reverse_barrier": {"H": -0.065, "D": -0.046}, "reaction_energy": {"H": -0.117, "D": -0.083}}}, "rates": {"about": "Estimates as (kT/h) exp(−barrier/kT), with any zero-point term above, and with no entropy or tunnelling. They are for atoms that already lie as at that end, so the supply of a reactant isn't in them. A barrier under 0.15 eV has none, nor has a path with no top between its ends, or an end that is held or that lies over a dip. The isotope ratio is from the harmonic partition functions of the modes above. An error of 0.1 eV is a factor of 18 at 125 °C, and of 6 at 400 °C.", "forward at 125 °C": {"log10_per_second": {"HSE06": 1.4, "HISS": -0.7, "LC-ωPBE": -1.1, "r²SCAN": 2.2, "r²SCAN+rVV10": 2.1, "RPBE": 3.7}, "spread_in_decades": 4.8, "rate_over_that_with_D_for_every_moving_H": 4.9}, "forward at 400 °C": {"log10_per_second": {"HSE06": 6.3, "HISS": 5.1, "LC-ωPBE": 4.9, "r²SCAN": 6.8, "r²SCAN+rVV10": 6.7, "RPBE": 7.7}, "spread_in_decades": 2.8, "rate_over_that_with_D_for_every_moving_H": 2.6}, "reverse at 125 °C": {"log10_per_second": {"HSE06": -3.5, "HISS": -6.1, "LC-ωPBE": -6.0, "r²SCAN": -4.1, "r²SCAN+rVV10": -3.7, "RPBE": -1.1}, "spread_in_decades": 5.0, "rate_over_that_with_D_for_every_moving_H": 2.0}, "reverse at 400 °C": {"log10_per_second": {"HSE06": 3.5, "HISS": 1.9, "LC-ωPBE": 2.0, "r²SCAN": 3.1, "r²SCAN+rVV10": 3.3, "RPBE": 4.9}, "spread_in_decades": 3.0, "rate_over_that_with_D_for_every_moving_H": 1.6}}, "electrons_in_HSE06": {"gap of Si₀.₇₅Ge₀.₂₅, eV": 0.91, "start": {"iao_charges": {"F209": -0.51, "H210": 0.45, "Si7": 0.01}, "hirshfeld_spins": {"Si7": 0.52}, "localised orbitals over the valence edge of Si₀.₇₅Ge₀.₂₅": [{"eV": -0.27, "spin": "up", "filling": 1.0, "largest_shares": {"Si7": 0.38}}, {"eV": 1.03, "spin": "down", "filling": 0.0, "largest_shares": {"Si7": 0.24, "Si8": 0.05}}]}, "top": {"iao_charges": {"F209": -0.44, "H210": 0.31, "Si7": 0.31}, "hirshfeld_spins": {"Si7": 0.23, "Si15": 0.07, "Si4": 0.06, "Si8": 0.06}, "localised orbitals over the valence edge of Si₀.₇₅Ge₀.₂₅": [{"eV": 0.33, "spin": "up", "filling": 1.0, "largest_shares": {"Si7": 0.21, "H210": 0.06, "Si4": 0.06, "Si15": 0.05}}]}, "end": {"iao_charges": {"F209": -0.53, "H210": -0.09, "Si7": 0.58}, "hirshfeld_spins": {"Si7": 0.34, "Si8": 0.07, "Si15": 0.06, "Si16": 0.06}, "localised orbitals over the valence edge of Si₀.₇₅Ge₀.₂₅": [{"eV": 0.4, "spin": "up", "filling": 1.0, "largest_shares": {"Si7": 0.28, "H210": 0.06, "Si8": 0.06, "Si16": 0.05}}]}}, "ends_in_HSE06": {"start": [{"atom": "F209", "bonds_angstrom": {"H210": 0.946}}, {"atom": "H210", "bonds_angstrom": {"F209": 0.946}}, {"atom": "Si7", "bonds_angstrom": {"Si15": 2.333, "Si16": 2.336, "Si8": 2.403}, "bond_angles_degrees": [109.7, 110.9, 111.9]}], "end": [{"atom": "F209", "bonds_angstrom": {"Si7": 1.608}}, {"atom": "H210", "bonds_angstrom": {"Si15": 1.517}}, {"atom": "Si7", "bonds_angstrom": {"F209": 1.608, "Si16": 2.302, "Si8": 2.321}, "bond_angles_degrees": [106.6, 120.7, 127.7]}]}, "near_atoms_in_HSE06_angstrom": {"start": {"H210": [2.41, 0.75, -1.79], "F209": [1.8, 0.07, -2.03], "Si15": [-0.42, 0.41, 1.78], "Si7": [1.5, -0.41, 0.76], "Si4": [-2.05, 1.52, 0.45], "O175": [-0.78, -2.56, -0.46], "O167": [-1.13, -1.11, -2.65], "O205": [-3.18, 0.4, -0.01], "Si128": [-0.51, -2.49, -2.07], "O170": [0.36, 2.3, -2.82], "Si8": [3.16, 1.32, 0.65], "O186": [1.08, -2.61, -2.3], "Si20": [-1.79, -1.01, 3.11], "Si23": [0.86, 1.75, 3.23], "Si16": [2.34, -2.3, 1.85], "Si2": [-1.6, -3.64, 0.47], "O185": [3.36, 1.77, -0.98], "Si140": [0.3, 1.65, -4.31], "O159": [1.38, 0.51, -4.67], "O146": [3.68, -1.96, -2.52], "Si116": [2.42, -2.75, -3.18], "Si24": [3.71, -0.99, 3.22], "Si11": [5.01, 0.4, 1.81], "O194": [2.13, -2.08, -4.63], "Si129": [4.47, 2.82, -1.62], "O199": [-5.48, 1.98, -2.63]}, "top, those over 0.1 Å from the start": {"H210": [0.0, 0.0, 0.0], "F209": [0.83, -0.3, -0.72], "Si7": [1.67, -0.33, 0.94], "Si8": [3.26, 1.37, 0.6], "O159": [1.43, 0.42, -4.53], "O194": [2.22, -2.12, -4.66]}, "end, those over 0.1 Å from the start": {"H210": [0.17, -0.52, 1.11], "F209": [1.17, -0.41, -0.89], "Si15": [-0.64, 0.46, 1.93], "Si7": [1.95, -0.47, 0.52], "Si8": [3.32, 1.4, 0.59], "O186": [1.05, -2.65, -2.4], "Si20": [-1.92, -1.03, 3.2], "Si16": [2.42, -2.32, 1.79], "O185": [3.52, 1.89, -0.98], "O159": [1.44, 0.44, -4.53], "O146": [3.62, -1.93, -2.43], "O194": [2.23, -2.1, -4.66], "Si129": [4.59, 2.89, -1.68], "O199": [-5.41, 2.06, -2.73]}}, "run_times": ["r²SCAN relaxation in our DFT code (208 atoms): 37 s on 16 vCPUs (AMD EPYC).", "r²SCAN single point with a search for lower states in our DFT code, 6 runs (207 to 209 atoms): 88 to 176 s each on 16 vCPUs (AMD EPYC, Intel Xeon).", "sketches of the reaction's routes from a model of springs: 3 s on 2 vCPUs (AMD EPYC).", "searches for saddles and their ends with a learned potential, and not DFT (209 atoms): 63 s on one shared H100.", "r²SCAN single point in our DFT code, 3 runs (209 atoms): 56 to 77 s each on 16 vCPUs (AMD EPYC, Intel Xeon).", "r²SCAN relaxation of a reaction's end in our DFT code, 8 runs (207 to 209 atoms): 60 to 449 s each on 16 vCPUs (AMD EPYC, Intel Xeon).", "r²SCAN elastic band in our DFT code (209 atoms): 2,918 s on 16 vCPUs (Intel Xeon).", "HSE06 relaxation in our DFT code (208 atoms): 221 s on 16 vCPUs (AMD EPYC).", "HSE06 single point with a search for lower states in our DFT code, 2 runs (208 atoms): 29 to 34 s each on one H100.", "HSE06 relaxation of a reaction's end in our DFT code, 2 runs (207 to 209 atoms): 21 to 22 s each on one H200.", "HSE06 relaxation of a reaction's end in our DFT code, 2 runs (208 to 209 atoms): 484 to 574 s each on 16 vCPUs (AMD EPYC, Intel Xeon Platinum 8375C).", "HSE06 elastic band in our DFT code (209 atoms): 4,007 s on 32 vCPUs (AMD EPYC).", "HSE06 single point with a search for lower states in our DFT code, 3 runs (209 atoms): 421 to 937 s each on 32 vCPUs (AMD EPYC, Intel Xeon).", "HSE06 single point with a search for lower states in our DFT code (207 atoms): 30 s on one H200.", "HISS single point with a search for lower states in our DFT code, 3 runs (209 atoms): 483 to 1,366 s each on 32 vCPUs (AMD EPYC, Intel Xeon).", "HISS single point with a search for lower states in our DFT code, 2 runs (207 to 208 atoms): 44 to 58 s each on one H200.", "HISS single point with a search for lower states in our DFT code (208 atoms): 45 s on one H100.", "RPBE single point with a search for lower states in our DFT code, 6 runs (207 to 209 atoms): 51 to 146 s each on 16 vCPUs (AMD EPYC, Intel Xeon).", "r²SCAN+rVV10 single point with a search for lower states in our DFT code, 6 runs (207 to 209 atoms): 75 to 314 s each on 16 vCPUs (AMD EPYC, Intel Xeon).", "LC-ωPBE single point with a search for lower states in our DFT code, 3 runs (209 atoms): 1,323 to 1,774 s each on 32 vCPUs (AMD EPYC, Intel Xeon).", "LC-ωPBE single point with a search for lower states in our DFT code, 2 runs (207 to 208 atoms): 63 s each on one H200.", "LC-ωPBE single point with a search for lower states in our DFT code (208 atoms): 62 s on one H100.", "r²SCAN displacements of hydrogen in our DFT code, 3 runs (209 atoms): 192 to 416 s each on 16 vCPUs (AMD EPYC, Intel Xeon)."]}